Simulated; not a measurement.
{"material": "amorphous SiO₂/largely crystalline HfO₂ with an oxide layer of 75% B and 25% Nb", "family": "dipole layers between amorphous silica and largely crystalline hafnia", "design": {"dopant": "Nb", "codopant": "B", "share": 75}, "added_cations_1e14_per_cm2": {"B": 5.44, "Nb": 1.81}, "method": "Learned potentials made this structure. NEP89 quenched the two films, and PET-MAD relaxed them, and then, with every mass set to 25 u, melted the middle of the stack at 5000 K, held it at 3200 K for 4.5 ps, cooled it to 1400 K in 9 ps and then to 100 K, and relaxed it. r²SCAN at 500 eV (PAW, Γ point, dipole correction) then relaxed it for up to 12 steps, towards 0.12 eV/Å. Atoms tagged 0 stayed where the potentials put them, and those tagged 2 moved as one body. The undoped stacks' and crystalline oxides' values were calculated beforehand in the DFT code, with the same PAW files. A threshold shift is the vacuum step of a blank, which is the same stack with a layer of HfO₂, less this stack's.", "check_against_measurements": "This method missed its check: for six elements, differences between mean shifts were 0.32 V off, where 0.25 was allowed and predicting no change gives 0.44. That supports a large change's direction, and not its size. The other quantities are unchecked. No measured shift was compared for B. No measured shift was compared for Nb.", "limits": "There is no silicon channel, gate metal or fixed charge, and the layer was put at the interface by hand. The potentials have no explicit long-range electrostatics. PET-MAD's energies favour large dipoles more than r²SCAN's do, so it probably exaggerates differences between layers. The slab's free faces can set its gap. The melt's height is fixed by an assumed volume for each oxide, which the added thickness mostly repeats.", "note": "This is one small glass. Its step scatters from glass to glass by 0.6 to 1.2 V, depending on the layer, so only the mean of many is a prediction. A state's shares are as the DFT code divides it among the atoms, and another division would give other shares.", "zero_of_the_shifts": "The blank only adds HfO₂ to HfO₂, which should shift nothing, yet its vacuum step lies 0.26 ± 0.05 V from that of the stack with no layer, for an unknown cause. So the zero of these shifts is unsure by about that much, and those from the blank were mostly more negative than the measured ones. This layer's mean shift is negative from the blank and positive from the stack with no layer, so the calculation doesn't show which way it moves a threshold.", "threshold_shift_of_all_cells_V": {"mean": -0.099, "standard_error": 0.079, "cells": 126, "mean_from_the_stack_with_no_layer": 0.168}, "r2SCAN": {"vacuum_step_hafnia_less_silica_eV": -0.695, "slab_gap_eV": 2.773, "highest_filled_state_shares": {"Si": 0.0, "O": 0.93, "Hf": 0.07, "Nb": 0.0, "B": 0.0}, "lowest_empty_state_shares": {"Si": 0.01, "O": 0.32, "Hf": 0.0, "Nb": 0.66, "B": 0.0}, "threshold_shift_V": -1.138, "largest_force_left_eV_per_angstrom": 0.086, "dopants": {"B": {"effective_coordination_number": 2.97, "oxygen_bond_angstrom": 1.367, "share_of_its_oxygens_on_Si": 0.28, "share_of_its_oxygens_on_Hf": 0.61}, "Nb": {"effective_coordination_number": 4.27, "oxygen_bond_angstrom": 1.887, "share_of_its_oxygens_on_Si": 0.25, "share_of_its_oxygens_on_Hf": 0.38}}, "Si_O_Si_bridges": 43, "oxygens_on_one_Si": 10, "O_O_bonds": 0}, "structure_from_the_learned_potentials": {"cell_angstrom": [10.5, 10.5, 29.0], "elements": "Si O O O O Si O Si O O O O O O O O Si O O O O Si Si O Si Si Si Si O O O O O O O O O Si O O O Si Si O O O Si O Si Si Si Si O O Si O O O O O O O Si Si O O Si Si O Si O O Hf O O O Hf O O Hf O Hf Hf Hf O O O Hf Hf Hf O O O O O O O O O O O Hf O Hf Hf O O O Hf Hf O Hf O Hf O O O O O Hf Hf O O O O O Hf O O O O Hf Hf O Hf O O O O O O O Hf Hf Nb B B O O O B O O O O O O Nb B B O O O O B O", "tags": "1111100110011010000000000111011101111111110010011001101101101011000000012121111111212112121212121221222211211111112122222122211122122111222212221111111111111111111111", "positions_angstrom": [[1.036, 8.824, 10.97], [0.776, 2.636, 11.652], [5.697, 1.588, 12.162], [2.453, 7.957, 11.021], [4.249, 0.468, 10.269], [8.188, 0.898, 6.828], [1.486, 5.811, 5.179], [4.551, 1.899, 11.02], [0.019, 7.486, 11.006], [5.612, 6.841, 7.176], [10.018, 4.666, 8.438], [5.114, 3.246, 10.229], [8.521, 7.871, 12.743], [2.063, 1.444, 7.799], [8.681, 9.344, 10.417], [3.98, 1.221, 5.85], [5.26, 0.381, 6.421], [0.76, 6.857, 7.494], [5.217, 0.581, 8.022], [10.128, 4.132, 5.932], [8.543, 2.496, 7.155], [6.962, 6.324, 7.974], [1.515, 7.2, 6.088], [6.756, 0.891, 6.016], [4.861, 9.972, 9.13], [2.664, 6.301, 10.895], [9.97, 2.31, 10.79], [5.508, 4.834, 10.392], [9.312, 0.175, 5.854], [3.098, 2.376, 11.499], [4.308, 6.225, 13.744], [3.88, 8.603, 14.778], [3.102, 7.544, 6.302], [0.125, 9.69, 12.101], [2.208, 5.657, 12.312], [2.6, 9.756, 16.348], [6.218, 9.35, 9.753], [8.173, 4.398, 11.822], [1.374, 10.07, 9.936], [10.426, 1.721, 9.339], [6.342, 5.408, 9.14], [5.01, 7.496, 14.455], [1.259, 4.335, 5.893], [4.125, 8.691, 8.437], [1.721, 5.71, 9.712], [7.865, 5.227, 7.109], [2.407, 1.551, 6.169], [0.311, 7.202, 13.638], [9.822, 6.988, 12.397], [0.943, 5.465, 8.316], [9.067, 4.085, 7.188], [7.7, 9.178, 9.143], [8.909, 3.538, 10.658], [0.387, 9.993, 7.718], [9.07, 10.118, 11.783], [6.676, 4.943, 11.545], [1.448, 0.438, 5.473], [9.031, 1.218, 11.548], [2.873, 3.966, 14.22], [7.754, 7.709, 8.407], [1.973, 1.506, 13.395], [8.077, 10.421, 8.173], [7.607, 8.706, 13.778], [2.858, 5.502, 13.796], [0.643, 8.482, 5.536], [5.111, 9.277, 6.097], [0.287, 9.986, 6.095], [4.492, 8.036, 6.98], [2.027, 2.975, 5.435], [0.948, 0.635, 8.72], [1.867, 4.512, 7.396], [7.901, 3.36, 13.074], [8.431, 9.692, 22.282], [3.283, 2.865, 20.136], [4.55, 9.685, 23.768], [1.651, 0.872, 18.74], [7.247, 0.752, 19.19], [8.18, 1.354, 14.934], [6.036, 2.168, 19.957], [6.542, 8.115, 17.21], [7.871, 10.172, 12.98], [4.902, 8.379, 19.82], [0.596, 0.931, 23.379], [1.712, 2.608, 15.066], [7.316, 0.943, 21.999], [9.474, 4.718, 17.639], [2.927, 1.869, 16.504], [5.848, 0.938, 23.393], [9.346, 4.347, 19.505], [3.188, 6.176, 22.288], [0.271, 9.132, 18.363], [1.741, 9.678, 23.807], [8.258, 6.284, 20.135], [4.55, 6.18, 23.77], [8.544, 7.822, 17.913], [1.742, 6.176, 23.807], [8.632, 2.446, 20.108], [6.995, 6.192, 23.821], [1.745, 2.677, 23.806], [7.286, 9.95, 17.471], [4.6, 4.436, 21.805], [0.598, 7.929, 23.384], [4.596, 0.933, 21.807], [0.597, 4.428, 23.383], [9.213, 9.656, 16.919], [4.723, 0.149, 15.701], [4.553, 2.688, 23.762], [0.127, 6.171, 19.358], [5.074, 3.718, 19.714], [10.336, 1.137, 19.674], [1.962, 6.22, 14.98], [2.313, 9.396, 18.24], [9.186, 0.883, 18.094], [0.712, 5.669, 17.389], [9.843, 0.943, 21.795], [2.255, 7.291, 18.253], [9.848, 7.937, 21.8], [4.6, 7.928, 21.81], [9.8, 9.692, 23.753], [5.847, 4.438, 23.395], [8.433, 6.192, 22.288], [7.982, 8.741, 15.34], [7.318, 7.94, 22.002], [6.996, 2.689, 23.815], [6.993, 9.69, 23.812], [6.224, 9.762, 19.991], [2.31, 2.88, 18.325], [6.949, 4.664, 19.179], [2.069, 0.928, 21.991], [9.802, 6.186, 23.761], [6.324, 1.636, 17.479], [8.431, 2.693, 22.284], [3.186, 9.679, 22.29], [8.877, 9.845, 20.161], [9.633, 7.924, 19.579], [10.233, 2.523, 14.843], [9.845, 4.44, 21.799], [2.074, 7.927, 21.998], [7.318, 4.445, 22.004], [2.07, 4.428, 21.993], [3.666, 6.412, 20.041], [9.804, 2.688, 23.755], [5.849, 7.936, 23.397], [3.186, 2.68, 22.285], [6.983, 1.866, 13.582], [0.767, 6.909, 14.885], [9.582, 1.392, 15.118], [0.128, 7.135, 16.051], [5.738, 2.586, 14.768], [1.324, 3.851, 16.704], [7.108, 5.975, 19.392], [2.396, 5.028, 18.577], [3.21, 9.445, 20.07], [4.685, 8.71, 17.853], [0.48, 3.075, 19.386], [4.214, 5.805, 10.638], [6.101, 8.225, 13.488], [4.944, 1.955, 16.414], [1.954, 2.119, 12.208], [2.792, 6.26, 19.003], [5.801, 7.01, 15.766], [4.397, 3.338, 17.809], [9.258, 5.487, 12.27], [10.181, 0.248, 15.553], [3.736, 9.672, 15.62], [6.26, 6.942, 18.95]]}, "structure_after_r2SCAN": {"cell_angstrom": [10.5, 10.5, 29.0], "elements": "Si O O O O Si O Si O O O O O O O O Si O O O O Si Si O Si Si Si Si O O O O O O O O O Si O O O Si Si O O O Si O Si Si Si Si O O Si O O O O O O O Si Si O O Si Si O Si O O Hf O O O Hf O O Hf O Hf Hf Hf O O O Hf Hf Hf O O O O O O O O O O O Hf O Hf Hf O O O Hf Hf O Hf O Hf O O O O O Hf Hf O O O O O Hf O O O O Hf Hf O Hf O O O O O O O Hf Hf Nb B B O O O B O O O O O O Nb B B O O O O B O", "tags": "1111100110011010000000000111011101111111110010011001101101101011000000012121111111212112121212121221222211211111112122222122211122122111222212221111111111111111111111", "positions_angstrom": [[1.033, 8.794, 10.967], [0.783, 2.631, 11.608], [5.708, 1.588, 12.12], [2.452, 7.932, 11.039], [4.241, 0.468, 10.258], [8.188, 0.898, 6.828], [1.486, 5.811, 5.179], [4.563, 1.91, 10.983], [0.018, 7.45, 10.965], [5.612, 6.841, 7.176], [10.018, 4.666, 8.438], [5.147, 3.247, 10.194], [8.467, 7.721, 12.656], [2.063, 1.444, 7.799], [8.703, 9.327, 10.394], [3.98, 1.221, 5.85], [5.26, 0.381, 6.421], [0.76, 6.857, 7.494], [5.217, 0.581, 8.022], [10.128, 4.132, 5.932], [8.543, 2.496, 7.155], [6.962, 6.324, 7.974], [1.515, 7.2, 6.088], [6.756, 0.891, 6.016], [4.861, 9.972, 9.13], [2.661, 6.276, 10.895], [9.959, 2.281, 10.785], [5.523, 4.833, 10.4], [9.312, 0.175, 5.854], [3.109, 2.42, 11.43], [4.229, 6.117, 13.641], [3.81, 8.503, 14.62], [3.102, 7.544, 6.302], [0.125, 9.63, 12.105], [2.128, 5.588, 12.262], [2.56, 9.578, 16.264], [6.223, 9.354, 9.745], [8.176, 4.343, 11.828], [1.362, 10.052, 9.934], [10.407, 1.702, 9.326], [6.347, 5.43, 9.154], [4.943, 7.391, 14.33], [1.259, 4.335, 5.893], [4.125, 8.691, 8.437], [1.744, 5.716, 9.684], [7.865, 5.227, 7.109], [2.407, 1.551, 6.169], [0.282, 7.191, 13.605], [9.824, 6.918, 12.348], [0.943, 5.465, 8.316], [9.067, 4.085, 7.188], [7.705, 9.176, 9.14], [8.867, 3.476, 10.639], [0.387, 9.993, 7.718], [9.081, 10.076, 11.775], [6.692, 4.926, 11.554], [1.448, 0.438, 5.473], [9.058, 1.175, 11.57], [2.831, 3.848, 14.135], [7.754, 7.709, 8.407], [2.006, 1.404, 13.269], [8.077, 10.421, 8.173], [7.553, 8.567, 13.681], [2.789, 5.388, 13.736], [0.643, 8.482, 5.536], [5.111, 9.277, 6.097], [0.287, 9.986, 6.095], [4.492, 8.036, 6.98], [2.027, 2.975, 5.435], [0.948, 0.635, 8.72], [1.867, 4.512, 7.396], [7.915, 3.315, 13.086], [8.369, 9.429, 22.185], [3.232, 2.617, 20.032], [4.488, 9.422, 23.671], [1.614, 0.635, 18.657], [7.206, 0.495, 19.121], [8.138, 1.225, 14.884], [5.996, 1.928, 19.883], [6.484, 7.916, 17.115], [7.867, 10.047, 12.932], [4.848, 8.116, 19.729], [0.534, 0.668, 23.282], [1.709, 2.444, 14.982], [7.254, 0.68, 21.902], [9.429, 4.516, 17.531], [2.89, 1.678, 16.413], [5.786, 0.675, 23.295], [9.294, 4.1, 19.389], [3.126, 5.913, 22.191], [0.238, 8.871, 18.31], [1.679, 9.415, 23.709], [8.188, 6.037, 20.034], [4.488, 5.917, 23.672], [8.474, 7.584, 17.827], [1.68, 5.913, 23.709], [8.59, 2.183, 20.004], [6.933, 5.929, 23.723], [1.683, 2.414, 23.708], [7.246, 9.728, 17.386], [4.538, 4.173, 21.707], [0.536, 7.666, 23.286], [4.534, 0.67, 21.71], [0.535, 4.166, 23.285], [9.182, 9.398, 16.836], [4.688, -0.008, 15.614], [4.491, 2.425, 23.664], [0.069, 5.932, 19.264], [5.036, 3.477, 19.651], [10.29, 0.889, 19.586], [1.876, 6.075, 14.928], [2.282, 9.17, 18.151], [9.171, 0.621, 17.997], [0.664, 5.476, 17.284], [9.781, 0.68, 21.698], [2.22, 7.047, 18.152], [9.786, 7.674, 21.702], [4.538, 7.665, 21.713], [9.738, 9.429, 23.656], [5.785, 4.175, 23.297], [8.371, 5.929, 22.19], [7.902, 8.541, 15.248], [7.256, 7.677, 21.905], [6.934, 2.426, 23.717], [6.931, 9.427, 23.714], [6.172, 9.498, 19.895], [2.253, 2.654, 18.244], [6.898, 4.412, 19.071], [2.007, 0.665, 21.894], [9.74, 5.924, 23.664], [6.276, 1.406, 17.409], [8.369, 2.43, 22.186], [3.124, 9.416, 22.192], [8.805, 9.598, 20.058], [9.568, 7.678, 19.493], [10.243, 2.255, 14.751], [9.783, 4.177, 21.701], [2.012, 7.664, 21.901], [7.256, 4.182, 21.906], [2.008, 4.165, 21.896], [3.623, 6.142, 19.936], [9.742, 2.425, 23.658], [5.787, 7.673, 23.3], [3.124, 2.417, 22.187], [6.959, 1.827, 13.573], [0.716, 6.834, 14.842], [9.546, 1.151, 15.026], [0.082, 7.051, 16.014], [5.723, 2.53, 14.755], [1.276, 3.662, 16.586], [7.051, 5.727, 19.278], [2.304, 4.787, 18.494], [3.151, 9.177, 19.984], [4.618, 8.502, 17.774], [0.418, 2.831, 19.257], [4.215, 5.784, 10.658], [6.041, 8.112, 13.364], [4.916, 1.786, 16.355], [1.973, 2.094, 12.125], [2.74, 6.01, 18.906], [5.7, 6.88, 15.645], [4.355, 3.133, 17.737], [9.317, 5.393, 12.239], [10.082, -0.035, 15.417], [3.681, 9.536, 15.512], [6.195, 6.685, 18.833]]}, "run_times": ["melt and quench of 2 cells with the learned potential PET-MAD, 64 runs (166 atoms): 2,622 to 7,358 s each on 4 vCPUs (AMD EPYC, Intel Xeon).", "r²SCAN relaxation, 128 runs (166 atoms): 108 to 1,376 s each on 16 vCPUs (AMD EPYC, Intel Xeon).", "HSE06 single point, 4 runs (166 atoms): 600 to 848 s each on 16 vCPUs (AMD EPYC, Intel Xeon)."]}